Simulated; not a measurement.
{"series": "POF3*, on the clean faces of conductors", "what_changes": "the face", "about": "These values are gathered from the members' own records, and the series may have further members that aren't given here. A pair of members is compared in the methods that have both. The methods disagree on it if two put it in opposite orders, each by more than any stated margin, and it's otherwise too close to tell if one is within that margin. Signs are counted likewise. A percentage is null where the mean size is within the margin. Agreement between methods doesn't show that they're right.", "quantities": [{"quantity": "the energy of POF3(g) → POF3*, in eV", "methods_and_checks": ["Plane-wave PAW DFT. rev-vdW-DF2 made the structures and vibrations, from starts that learned potentials proposed, and r²SCAN+rVV10, optB88-vdW and RPBE are single points on those structures. optB88-vdW is close kin to rev-vdW-DF2, so their agreement shows little, and RPBE has no dispersion, so it binds large fragments too weakly. A star marks what is adsorbed. Each fragment is alone in its cell on a clean face, where a film that grows is crowded and rough. Energies are electronic, with no zero-point energy unless they say so. Against 9 binding energies of H, O and small molecules on Ru, Rh and Ir, derived from measurements, the mean absolute error was 0.33 eV (29% of the mean size) in rev-vdW-DF2, 0.49 (43%) in r²SCAN+rVV10, 0.33 (29%) in optB88-vdW and 0.29 (25%) in RPBE. In rev-vdW-DF2, all of them were too strong. RPBE's error is mostly that of NH₃ and two alkanes, which it binds too weakly or not at all. In rev-vdW-DF2, 7 differences between them of over 0.2 eV (0.61 on average) were 25% off, and 100% had the right sign. So rev-vdW-DF2 missed our pass mark (0.2 eV and 25%, with differences under 50% off and 85% right in sign). Trends between faces are barely tested. No measured case had a halogen, a precursor or a large ligand, or was on Mo or a compound."], "members": [{"member": "Co(0001)", "note": "In DFT 1 of its 3 starts didn't stay whole, and the lowest of those became PF3* + O*, so this minimum may be a high and short-lived one, whose energy is no guide to how strongly the face binds it.", "rev-vdW-DF2": -0.33, "r²SCAN+rVV10": -0.49, "optB88-vdW": -0.4, "RPBE": 0.21}, {"member": "Ir(111)", "rev-vdW-DF2": -0.42, "r²SCAN+rVV10": -0.63, "optB88-vdW": -0.43, "RPBE": 0.57}, {"member": "Mo(110)", "rev-vdW-DF2": -1.75, "r²SCAN+rVV10": -1.9, "optB88-vdW": -1.79, "RPBE": -0.71}, {"member": "Pt(111)", "rev-vdW-DF2": -0.3, "r²SCAN+rVV10": -0.46, "optB88-vdW": -0.38, "RPBE": 0.2}, {"member": "Rh(100)", "rev-vdW-DF2": -0.82, "r²SCAN+rVV10": -1.05, "optB88-vdW": -0.84, "RPBE": 0.2}, {"member": "Rh(111)", "note": "In DFT 1 of its 5 starts didn't stay whole, and the lowest of those became PF2O* + F*, so this minimum may be a high and short-lived one, whose energy is no guide to how strongly the face binds it.", "rev-vdW-DF2": -0.49, "r²SCAN+rVV10": -0.7, "optB88-vdW": -0.52, "RPBE": 0.48}, {"member": "Rh(211)", "note": "In DFT 1 of its 5 starts didn't stay whole, and the lowest of those became PF2O* + F*, so this minimum may be a high and short-lived one, whose energy is no guide to how strongly the face binds it.", "rev-vdW-DF2": -0.86, "r²SCAN+rVV10": -1.05, "optB88-vdW": -0.89, "RPBE": 0.06}, {"member": "Ru(0001)", "note": "In DFT 1 of its 3 starts didn't stay whole, and the lowest of those became PF2O* + F*, so this minimum may be a high and short-lived one, whose energy is no guide to how strongly the face binds it.", "rev-vdW-DF2": -0.94, "r²SCAN+rVV10": -1.06, "optB88-vdW": -0.96, "RPBE": 0.01}], "agreement": {"margin": 0.05, "all methods but RPBE": {"on_each_member's_sign": {"agree": 8, "disagree": 0}, "on_each_pair's_order": {"agree": 22, "disagree": 0, "too_close_to_tell": 6}}, "all methods": {"on_each_member's_sign": {"agree": 1, "disagree": 6, "too_close_to_tell": 1}, "on_each_pair's_order": {"agree": 18, "disagree": 4, "too_close_to_tell": 6}}, "r²SCAN+rVV10 against rev-vdW-DF2": {"on_each_member's_sign": {"agree": 8, "disagree": 0}, "on_each_pair's_order": {"agree": 24, "disagree": 0, "too_close_to_tell": 4}, "mean_difference": -0.179, "mean_absolute_difference_as_percent_of_the_mean_size": 24.2, "mean_absolute_difference_in_changes_between_members_as_percent_of_their_mean_size": 8.4}, "optB88-vdW against rev-vdW-DF2": {"on_each_member's_sign": {"agree": 8, "disagree": 0}, "on_each_pair's_order": {"agree": 24, "disagree": 0, "too_close_to_tell": 4}, "mean_difference": -0.0375, "mean_absolute_difference_as_percent_of_the_mean_size": 5.1, "mean_absolute_difference_in_changes_between_members_as_percent_of_their_mean_size": 5.4}, "RPBE against rev-vdW-DF2": {"on_each_member's_sign": {"agree": 1, "disagree": 6, "too_close_to_tell": 1}, "on_each_pair's_order": {"agree": 19, "disagree": 4, "too_close_to_tell": 5}, "mean_difference": 0.866, "mean_absolute_difference_as_percent_of_the_mean_size": 117.3, "mean_absolute_difference_in_changes_between_members_as_percent_of_their_mean_size": 43.2}}}]}